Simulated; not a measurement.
{"formula": "Fe4Ni15Ru", "space_group": "P4/mmm", "property": "relaxed structure and formation energy", "method": {"name": "r²SCAN", "program": "dft", "known_error": "On magnetic metals in our tests, it missed measured formation enthalpies by 0.08 eV per atom and volumes by 2% on average. Its competing phases and elements may have used any of our builds. Put on one zero, their energies agreed within 0.13 meV per atom in nine of ten, but about one magnetic run in fifty ended in another state."}, "notes": ["A learned potential took the relaxation's first steps, and DFT finished it. No distortion of lower symmetry was looked for, except any that an order of spins or orbitals brings, so the crystal may be unstable against one.", "The hull is built from a list of measured and predicted phases of these elements, in the same method. Most of those were relaxed by a learned potential and then loosely by DFT, which in a few left the potential's cell as it was.", "In our tests the cohesive energies of 22 transition metals missed by 0.4 eV per atom on average, and a compound carries its elements' errors in proportion.", "The states at the Fermi level are averaged over about 0.1 eV.", "A label such as Fe1 counts that element's sites, in the structure's order.", "The formation energy is relative to ferromagnetic bcc Fe, ferromagnetic fcc Ni and hcp Ru.", "Our list of phases has no other structure of this formula, so none was compared.", "r²SCAN puts the magnetic metals Cr, Fe and Co too low in energy beside many of their compounds, so one that has been made can seem unstable, most of all where that element is among its competing phases. In our tests, the formation energies of CoSb, Co₂P, Zr₂Co, HfCo₂, FeGe, FeSi and Cr₃Si lay about 0.1 to 0.2 eV per atom above measured ones, but those of Pt's alloys with Cr or Fe (CrPt₃, FePt, FePt₃ and Fe₃Pt) lay about as far below.", "The calculation leaves out spin–orbit coupling, which is strong on Ru, and can change or remove the moments, and with them the order and any gap.", "r²SCAN can give a metal moments that are too large, or that the real one lacks, and can choose the wrong order."], "structure": {"cell": {"a": 3.532, "c": 17.641}, "sites": [["Fe", "2g", 0, 0, 0.2033], ["Fe", "2g", 0, 0, 0.401], ["Ni", "1c", 0.5, 0.5, 0], ["Ni", "2e", 0, 0.5, 0.5], ["Ni", "2h", 0.5, 0.5, 0.2026], ["Ni", "2h", 0.5, 0.5, 0.4009], ["Ni", "4i", 0, 0.5, 0.1037], ["Ni", "4i", 0, 0.5, 0.3019], ["Ru", "1a", 0, 0, 0]], "relaxed_in": "r²SCAN", "before_relaxation": {"source": "a calculated one from the Alexandria database", "space_group": "P4/mmm", "cell": {"a": 3.562, "c": 17.769}, "sites": [["Fe", "2g", 0, 0, 0.2039], ["Fe", "2g", 0, 0, 0.4013], ["Ni", "1c", 0.5, 0.5, 0], ["Ni", "2e", 0, 0.5, 0.5], ["Ni", "2h", 0.5, 0.5, 0.2029], ["Ni", "2h", 0.5, 0.5, 0.401], ["Ni", "4i", 0, 0.5, 0.1041], ["Ni", "4i", 0, 0.5, 0.3022], ["Ru", "1a", 0, 0, 0]]}}, "values": {"formation_energy_eV_per_atom": -0.082, "energy_above_hull_meV_per_atom": 22, "cohesive_energy_eV_per_atom": 4.82, "band_gap_eV": 0.0, "states_at_fermi_level_per_eV_per_atom": 0.68, "unenhanced_sommerfeld_coefficient_mJ_per_K2_per_mol_of_atoms": 1.59, "density_g_per_cm3": 9.09, "volume_Å3_per_atom": 11.01, "magnetic_order": "ferromagnetic", "kind_of_order_is_decided_in_this_method": true, "net_moment_μB_per_formula_unit": 25.59, "dimensions_of_bonding": 3, "is_polar": false, "nearest_neighbours_Å": {"Fe–Ni": 2.48, "Ni–Ni": 2.48, "Ni–Ru": 2.5}, "neighbours": {"Fe1 and Fe2": "12 Ni at 2.48 to 2.50 Å [cuboctahedron]", "Ni1": "4 Ru at 2.50 Å and 8 Ni at 2.54 Å [cuboctahedron]", "Ni2, Ni3, Ni4 and Ni6": "4 Fe at 2.48 to 2.50 Å and 8 Ni at 2.48 to 2.50 Å [cuboctahedron]", "Ni5": "8 Ni (2 at 2.48, 4 at 2.50 and 2 at 2.54 Å), 2 Fe at 2.49 Å and 2 Ru at 2.54 Å [cuboctahedron]", "Ru": "12 Ni (4 at 2.50 and 8 at 2.54 Å) [cuboctahedron]"}, "shortest_distances_of_other_pairs_Å": {"Fe–Fe": 3.49, "Ru–Ru": 3.53, "Fe–Ru": 3.59}, "lowest_mixture_of_other_formulas": [{"formula": "FeNi3", "space_group": "Pm-3m", "share_of_atoms": 0.68, "formation_energy_eV_per_atom": -0.13, "structure_is_from": "the Materials Project"}, {"formula": "FeNi8", "space_group": "I4/mmm", "share_of_atoms": 0.27, "formation_energy_eV_per_atom": -0.06, "structure_is_from": "Alexandria"}, {"formula": "Ru", "share_of_atoms": 0.05}], "energy_above_that_mixture_meV_per_atom": 22}, "run_times": {"relaxation_and_ground_state": ["The learned potential PET-OMat, first guess at the structure, which DFT may not use (20 atoms): 12 s on 4 vCPUs (Intel Xeon).", "r²SCAN single point, 10 runs (20 atoms): from 30 s (144 k-points, light settings) to 1.9 min (144 k-points, spin-polarised, light settings) on 4 vCPUs (Intel Xeon), summing to 10 min.", "r²SCAN single point, 14 runs (spin-polarised): from 18 s (20 atoms, 196 k-points, light settings) to 6.5 min (80 atoms, 64 k-points, light settings) on 16 vCPUs, summing to 23 min.", "r²SCAN relaxation, 2 runs (spin-polarised): 39 s (20 atoms, 256 k-points, 4 steps) and 2.2 min (40 atoms, 128 k-points, 6 steps) on 16 vCPUs (Intel Xeon).", "r²SCAN single point, 11 runs (40 atoms, spin-polarised, light settings): from 27 s (72 k-points) to 21 min (98 k-points) on 16 vCPUs, summing to 56 min.", "r²SCAN single point with band energies (20 atoms, 1,014 k-points, bands at 130 k-points, spin-polarised): 2.1 min on 16 vCPUs (Intel Xeon).", "Together these used 23 vCPU-hours."]}}